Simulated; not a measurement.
{"formula": "SrSn2", "space_group": "Fd-3m", "property": "Mössbauer parameters", "of": {"nucleus": "119Sn"}, "method": {"name": "r²SCAN", "program": "dft", "known_error": "In our tests its isomer shifts missed 27 measured ones by 0.12 mm/s on average, and its splittings were typically a quarter off, and too large for tin(II)."}, "notes": ["The parameters are for atoms at rest. Velocities are for the γ ray of 23.87 keV. The splitting has the sign of eQVzz, for the excited level's tabulated quadrupole moment Q of −132 mb (Stone, IAEA, INDC(NDS)-0833, 2021).", "The isomer shift is against CaSnO₃ or SnO₂, from the density at the nucleus by a straight line that is fitted to the measured shifts of 27 sites. How well it ranks similar crystals hasn't been tested.", "Spin–orbit coupling is left out, which can move the gradients at and beside Sn. In our tests it moved some heavy elements' by next to nothing, and Bi's in Bi₂Se₃ by over half."], "caution": "The crystal's structure or ground state is in some doubt; see the notes after the results.", "structure": {"origin_choice": 2, "cell": {"a": 8.995}, "sites": [["Sr", "8a", 0.125, 0.125, 0.125], ["Sn", "16d", 0.5, 0.5, 0.5]], "relaxed_in": "r²SCAN", "starting_structure": "a calculated one from the Alexandria database"}, "values": {"sites": {"Sn": {"isomer_shift_mm_per_s": 2.45, "quadrupole_splitting_mm_per_s": -0.91, "Vzz_1e21_V_per_m2": 11.0, "asymmetry": 0, "Vzz_axis": "along ⟨111⟩"}}}, "ground_state": {"method": "r²SCAN", "program": "dft", "energy_above_hull_meV_per_atom": 143, "magnetic_order": "none"}, "notes_on_the_results": {"notes": ["At Sn, a coarser mesh of k-points changes the quadrupole splitting by 0.08 mm/s.", "By Löwdin's projections, Sn's valence shell holds 1.49 s and 2.64 p electrons, of which the p orbital along the axis of Vzz holds 0.72 electrons, and the two across it 0.96 each on average. These counts move charge from anions to cations, so they compare only between sites with like neighbours, and to about 0.03 electron. In our tests such counts followed large changes of a gradient, but not always those of about 10%. In a few test crystals an s electron was worth about +3.6 mm/s of shift, and a p electron −0.4.", "The remaining notes are on the crystal's structure and ground state.", "The crystal lies 143 meV per atom above another structure of this formula, one built by analogy with a form of CaGe₂, in space group P6_3mc."]}, "run_times": {"this_property": ["r²SCAN single point with electric field gradients, 2 runs (6 atoms): 11 s (1,024 k-points) and 17 s (13×13×13 k-mesh) on 4 vCPUs (Intel Xeon).", "r²SCAN single point (6 atoms, 8×8×8 k-mesh): 12 s on 4 vCPUs (Intel Xeon).", "Together these used 2.7 vCPU-minutes."]}}